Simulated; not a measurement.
{"formula": "C14H14AgClN4O6", "space_group": "C2/c", "property": "Bader charges", "method": {"name": "r²SCAN+rVV10, with Bader's analysis of the density", "program": "our DFT code", "known_error": "In our tests on over 100 crystals, our DFT code's and VASP's mean charges of an element differed by 0.01 e in the median, and by about 0.3 e at most, in perchlorates, where our DFT code's match a calculation with all the electrons."}, "notes": ["Sites are numbered by element in the order of the structure's list, and are given only where an element's atoms differ by 0.05 e or more.", "A Bader charge is not an oxidation state: in a salt it's usually smaller, and in an alloy it also counts how the atoms share the space.", "Our own script averages the atoms' charges, and gives any maximum of the density on a bond between two like atoms of a non-metal or metalloid to those atoms.", "The remaining notes are on the crystal's structure and ground state.", "r²SCAN+rVV10 puts Cu's and Ag's filled d levels too high, so such a compound's gap is typically 0.6 to 1.1 eV too narrow, and can close."], "structure": {"cell": {"a": 23.24, "b": 5.054, "c": 13.561, "beta": 108.56}, "sites": [["Ag", "4a", 0, 0, 0], ["C", "8f", 0.0779, 0.4927, 0.4951], ["C", "8f", 0.1074, 0.2929, 0.6563], ["C", "8f", 0.1212, 0.31, 0.0299], ["C", "8f", 0.1514, 0.4848, 0.6975], ["C", "8f", 0.158, 0.3115, 0.1329], ["C", "8f", 0.1913, 0.4513, 0.807], ["C", "8f", 0.2395, 0.1661, 0.5379], ["O", "8f", 0.0335, 0.2573, 0.1997], ["O", "8f", 0.0423, 0.0727, 0.8272], ["O", "8f", 0.2015, 0.2267, 0.8453], ["N", "8f", 0.0709, 0.2976, 0.5576], ["N", "8f", 0.2164, 0.3285, 0.3585], ["H", "8f", 0.0481, 0.4889, 0.4153], ["H", "8f", 0.101, 0.1333, 0.705], ["H", "8f", 0.1255, 0.1607, 0.9755], ["H", "8f", 0.1921, 0.1601, 0.1617], ["H", "8f", 0.196, 0.2426, 0.5407], ["H", "8f", 0.2031, 0.1464, 0.3275], ["H", "8f", 0.2334, 0.0386, 0.0117], ["Cl", "4e", 0, 0.0922, 0.25]], "relaxed_in": "r²SCAN+rVV10", "starting_structure": "a measured one from the Crystallography Open Database"}, "values": {"mean_charges_e": {"Ag": 0.65, "C": 0.42, "O": -1.12, "N": -1.31, "H": 0.15, "Cl": 3.3}, "charges_of_unlike_sites_e": {"C1": 0.51, "C2": 0.56, "C3": -0.02, "C4": -0.01, "C5": -0.03, "C6": 1.53, "C7": 0.37, "O1": -1.05, "O2": -1.06, "O3": -1.25, "H1": 0.14, "H2": 0.13, "H3": 0.12, "H4": 0.08, "H5": 0.03, "H6": 0.49, "H7": 0.1}, "mean_basin_volumes_Å3": {"Ag": 19.5, "C": 8.9, "O": 16.6, "N": 13.5, "H": 5.0, "Cl": 5.3}}, "ground_state": {"method": "r²SCAN+rVV10", "program": "our DFT code", "energy_above_hull_meV_per_atom": 424, "magnetic_order": "none"}, "notes_on_the_results": {"notes": ["The remaining notes are on the crystal's structure and ground state.", "Its volume ends 6% smaller than in the measured structure from which it began. The calculation leaves out thermal and zero-point expansion."]}, "run_times": {"this_property": ["Our DFT code, r²SCAN+rVV10 single point with Bader charges (80 atoms, 60 k-points): 48 s on 16 vCPUs (AMD EPYC)."]}}